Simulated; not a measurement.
{"series": "Core levels of the products of the adsorption of SiH2 on hydroxylated amorphous oxides", "what_changes": "the oxide", "about": "These values are gathered from the members' own records, and the series may have further members that aren't given here. A pair of members is compared in the methods that have both. The methods disagree on it if two put it in opposite orders, each by more than any stated margin, and it's otherwise too close to tell if one is within that margin. Signs are counted likewise. A percentage is null where the mean size is within the margin. Agreement between methods doesn't show that they're right.", "quantities": [{"quantity": "Si 2p3/2 binding energy from the clean face's vacuum level, in eV", "methods_and_checks": ["Plane-wave PAW DFT in VASP 6.6.1, as the difference of total energies with and without a core hole, corrected on a surface for the hole's periodic images. Each functional takes the same structure, which r²SCAN+rVV10 in our DFT code relaxed, mostly from a learned potential's proposal. Each element's binding energies are tied to one measured line, so the functionals' agreement on their size shows little, and it's their changes between members that test them. The runs have a frozen core, and on our test molecules r²SCAN's 2p shifts of Al, Si, P and S were on average 6 to 7% larger than all-electron PySCF's, by up to 0.6 eV, and some metals' were off by as large a share or more. A small shift whose initial- and final-state parts nearly cancel can be off by a larger one. A member with unlike atoms of an element gives the sort that its note names. Unless the quantity names an element, that atom can be of another element from one member to the next, as the one that binds comes first. Outside metals each face has its own zero, its vacuum level, so a change of binding energy between faces includes that of their potentials, and spectra wouldn't show it as it stands. Members can differ in their site and coverage, and their own records have the known errors."], "members": [{"member": "amorphous Al₂O₃ with 7.2 OH per nm²", "note": "2p3/2 of Si in SiH2, bonded to 2 H, and to O and Al of the surface; its sort is unchecked against measurements", "r²SCAN": 105.44, "HSE06": 105.51, "PBEsol": 105.42}, {"member": "amorphous SiO₂ with 4.1 OH per nm²", "note": "2p3/2 of Si in SiH2, bonded to 2 H, and to O and Si of the surface; its sort is unchecked against measurements", "r²SCAN": 107.07, "HSE06": 107.15, "PBEsol": 107.0}, {"member": "amorphous HfO₂ with 6.7 OH per nm²", "note": "2p3/2 of Si in SiH2, bonded to 2 H, and to 2 O of the surface; its own record has a doubt; its sort is unchecked against measurements. Its energy was slow to settle, probably as electrons drifted into a level that the hole pulls down, so every functional's value may include some or all of that transfer.", "r²SCAN": 105.95, "HSE06": 106.0, "PBEsol": 105.84}], "agreement": {"margin": 0.1, "all methods": {"on_each_member's_sign": {"agree": 3, "disagree": 0}, "on_each_pair's_order": {"agree": 3, "disagree": 0}}, "HSE06 against r²SCAN": {"on_each_member's_sign": {"agree": 3, "disagree": 0}, "on_each_pair's_order": {"agree": 3, "disagree": 0}, "mean_difference": 0.0667, "mean_absolute_difference_as_percent_of_the_mean_size": 0.1, "mean_absolute_difference_in_changes_between_members_as_percent_of_their_mean_size": 1.8}, "PBEsol against r²SCAN": {"on_each_member's_sign": {"agree": 3, "disagree": 0}, "on_each_pair's_order": {"agree": 3, "disagree": 0}, "mean_difference": -0.0667, "mean_absolute_difference_as_percent_of_the_mean_size": 0.1, "mean_absolute_difference_in_changes_between_members_as_percent_of_their_mean_size": 5.5}}}, {"quantity": "shift from free SiH2's Si bonded to 2 H, in eV", "methods_and_checks": ["Plane-wave PAW DFT in VASP 6.6.1, as the difference of total energies with and without a core hole, corrected on a surface for the hole's periodic images. Each functional takes the same structure, which r²SCAN+rVV10 in our DFT code relaxed, mostly from a learned potential's proposal. Each element's binding energies are tied to one measured line, so the functionals' agreement on their size shows little, and it's their changes between members that test them. The runs have a frozen core, and on our test molecules r²SCAN's 2p shifts of Al, Si, P and S were on average 6 to 7% larger than all-electron PySCF's, by up to 0.6 eV, and some metals' were off by as large a share or more. A small shift whose initial- and final-state parts nearly cancel can be off by a larger one. A member with unlike atoms of an element gives the sort that its note names. Unless the quantity names an element, that atom can be of another element from one member to the next, as the one that binds comes first. Outside metals each face has its own zero, its vacuum level, so a change of binding energy between faces includes that of their potentials, and spectra wouldn't show it as it stands. Members can differ in their site and coverage, and their own records have the known errors."], "members": [{"member": "amorphous Al₂O₃ with 7.2 OH per nm²", "note": "2p3/2 of Si in SiH2, bonded to 2 H, and to O and Al of the surface; counted from free SiH2's Si bonded to 2 H; its sort is unchecked against measurements", "r²SCAN": -2.85, "HSE06": -2.8, "PBEsol": -3.0}, {"member": "amorphous SiO₂ with 4.1 OH per nm²", "note": "2p3/2 of Si in SiH2, bonded to 2 H, and to O and Si of the surface; counted from free SiH2's Si bonded to 2 H; its sort is unchecked against measurements", "r²SCAN": -1.22, "HSE06": -1.16, "PBEsol": -1.42}, {"member": "amorphous HfO₂ with 6.7 OH per nm²", "note": "2p3/2 of Si in SiH2, bonded to 2 H, and to 2 O of the surface; counted from free SiH2's Si bonded to 2 H; its own record has a doubt; its sort is unchecked against measurements. Its energy was slow to settle, probably as electrons drifted into a level that the hole pulls down, so every functional's value may include some or all of that transfer.", "r²SCAN": -2.34, "HSE06": -2.31, "PBEsol": -2.58}], "agreement": {"margin": 0.1, "all methods": {"on_each_member's_sign": {"agree": 3, "disagree": 0}, "on_each_pair's_order": {"agree": 3, "disagree": 0}}, "HSE06 against r²SCAN": {"on_each_member's_sign": {"agree": 3, "disagree": 0}, "on_each_pair's_order": {"agree": 3, "disagree": 0}, "mean_difference": 0.0467, "mean_absolute_difference_as_percent_of_the_mean_size": 2.2, "mean_absolute_difference_in_changes_between_members_as_percent_of_their_mean_size": 1.8}, "PBEsol against r²SCAN": {"on_each_member's_sign": {"agree": 3, "disagree": 0}, "on_each_pair's_order": {"agree": 3, "disagree": 0}, "mean_difference": -0.197, "mean_absolute_difference_as_percent_of_the_mean_size": 9.2, "mean_absolute_difference_in_changes_between_members_as_percent_of_their_mean_size": 5.5}}}, {"quantity": "shift from the substrate's own line, of a surface atom that the species has changed, in eV", "methods_and_checks": ["Plane-wave PAW DFT in VASP 6.6.1, as the difference of total energies with and without a core hole, corrected on a surface for the hole's periodic images. Each functional takes the same structure, which r²SCAN+rVV10 in our DFT code relaxed, mostly from a learned potential's proposal. Each element's binding energies are tied to one measured line, so the functionals' agreement on their size shows little, and it's their changes between members that test them. The runs have a frozen core, and on our test molecules r²SCAN's 2p shifts of Al, Si, P and S were on average 6 to 7% larger than all-electron PySCF's, by up to 0.6 eV, and some metals' were off by as large a share or more. A small shift whose initial- and final-state parts nearly cancel can be off by a larger one. A member with unlike atoms of an element gives the sort that its note names. Unless the quantity names an element, that atom can be of another element from one member to the next, as the one that binds comes first. Outside metals each face has its own zero, its vacuum level, so a change of binding energy between faces includes that of their potentials, and spectra wouldn't show it as it stands. Members can differ in their site and coverage, and their own records have the known errors."], "members": [{"member": "amorphous Al₂O₃ with 7.2 OH per nm²", "note": "2p3/2 of surface Al bonded to 4 O, and to Si of the species; its sort is unchecked against measurements", "r²SCAN": 0.02, "HSE06": 0.06, "PBEsol": 0.09}, {"member": "amorphous SiO₂ with 4.1 OH per nm²", "note": "2p3/2 of surface Si bonded to 3 O, and to Si of the species; its sort is unchecked against measurements", "r²SCAN": -0.83, "HSE06": -0.81, "PBEsol": -0.72}, {"member": "amorphous HfO₂ with 6.7 OH per nm²", "note": "1s of surface O bonded to H, and to Si of the species; its sort is unchecked against measurements", "r²SCAN": 1.92, "HSE06": 1.88, "PBEsol": 1.78}], "agreement": {"margin": 0.1, "all methods": {"on_each_member's_sign": {"agree": 2, "disagree": 0, "too_close_to_tell": 1}, "on_each_pair's_order": {"agree": 3, "disagree": 0}}, "HSE06 against r²SCAN": {"on_each_member's_sign": {"agree": 2, "disagree": 0, "too_close_to_tell": 1}, "on_each_pair's_order": {"agree": 3, "disagree": 0}, "mean_difference": 0.00667, "mean_absolute_difference_as_percent_of_the_mean_size": 3.6, "mean_absolute_difference_in_changes_between_members_as_percent_of_their_mean_size": 2.9}, "PBEsol against r²SCAN": {"on_each_member's_sign": {"agree": 2, "disagree": 0, "too_close_to_tell": 1}, "on_each_pair's_order": {"agree": 3, "disagree": 0}, "mean_difference": 0.0133, "mean_absolute_difference_as_percent_of_the_mean_size": 11.6, "mean_absolute_difference_in_changes_between_members_as_percent_of_their_mean_size": 9.1}}}]}